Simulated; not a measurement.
{"formula": "CsRbPbSe2", "space_group": "C2/m", "property": "relaxed structure and formation energy", "method": {"name": "r²SCAN+rVV10", "program": "dft"}, "notes": ["A learned potential took the relaxation's first steps, and DFT finished it. No distortion of lower symmetry was looked for, except any that an order of spins or orbitals brings, so the crystal may be unstable against one.", "The values with spin–orbit coupling rest on a further run, with no atom moved. All the others leave it out. In our tests on four compounds of Pb, formation energies lay 0.12 eV per atom below measured enthalpies on average without the coupling, and 0.03 below with it.", "The hull is built from a list of measured and predicted phases of these elements, in the same method. Most of those were relaxed by a learned potential and then loosely by DFT, which in a few left the potential's cell as it was.", "Without spin–orbit coupling, which lowers free atoms of Tl, Pb, Bi and Po, the cohesive energy is too high.", "A label such as Se1 counts that element's sites, in the structure's order.", "The formation energy is relative to bcc Cs, bcc Rb, fcc Pb and trigonal Se.", "Our list of phases has no other structure of this formula, so none was compared."], "caution": "Some of these results are doubtful; see the notes after them.", "values": {"formation_energy_eV_per_atom": -0.996, "energy_above_hull_meV_per_atom": 87, "cohesive_energy_eV_per_atom": 3.02, "band_gap_eV": 1.06, "gap_is_direct": false, "least_direct_gap_eV": 1.35, "density_g_per_cm3": 4.26, "volume_Å3_per_atom": 45.47, "magnetic_order": "none", "formation_energy_with_spin_orbit_eV_per_atom": -0.975, "band_gap_with_spin_orbit_eV": 1.0, "least_direct_gap_with_spin_orbit_eV": 1.28, "dimensions_of_bonding": 3, "is_polar": false, "nearest_neighbours_Å": {"Pb–Se": 2.69, "Rb–Se": 3.3, "Cs–Se": 3.48}, "neighbours": {"Cs": "4 Se (2 at 3.48, 1 at 3.54 and 1 at 3.58 Å) [CsSe₄, all to one side, with angles of 77, 82, 97 and 138°]", "Rb": "4 Se (1 at 3.30, 2 at 3.40 and 1 at 3.55 Å) [RbSe₄, with angles of 84, 98, 114 and 127°]", "Pb": "3 Se (1 at 2.69 and 2 at 2.87 Å) [PbSe₃ trigonal pyramid]", "Se1": "2 Pb at 2.87 Å (106° apart), 2 Cs at 3.54 and 3.58 Å and 1 Rb at 3.55 Å", "Se2": "1 Pb at 2.69 Å, 3 Rb (1 at 3.30 and 2 at 3.40 Å) and 2 Cs at 3.48 Å"}, "shortest_distances_of_other_pairs_Å": {"Pb–Pb": 3.75, "Rb–Pb": 3.84}, "lowest_mixture_of_other_formulas": [{"formula": "Cs2PbSe2", "space_group": "C2/m", "share_of_atoms": 0.5, "formation_energy_eV_per_atom": -1.11, "structure_is_from": "our own calculations"}, {"formula": "Rb4PbSe3", "space_group": "Pbca", "share_of_atoms": 0.267, "formation_energy_eV_per_atom": -1.148, "structure_is_by_analogy": true}, {"formula": "Rb2Pb2Se3", "space_group": "C2/c", "share_of_atoms": 0.233, "formation_energy_eV_per_atom": -0.952, "structure_is_from": "OQMD"}], "energy_above_that_mixture_meV_per_atom": 87}, "structure": {"cell": {"a": 17.493, "b": 4.57, "c": 11.601, "beta": 101.32}, "sites": [["Cs", "4i", 0.1264, 0, 0.1198], ["Rb", "4i", 0.1623, 0, 0.5703], ["Pb", "4i", 0.4908, 0, 0.3362], ["Se", "4i", 0.0612, 0, 0.8077], ["Se", "4i", 0.3541, 0, 0.6505]], "relaxed_in": "r²SCAN+rVV10", "before_relaxation": {"source": "a calculated one from the Alexandria database", "space_group": "C2/m", "cell": {"a": 18.428, "b": 4.805, "c": 11.388, "beta": 101.06}, "sites": [["Cs", "4i", 0.1204, 0, 0.1195], ["Rb", "4i", 0.1654, 0, 0.5708], ["Pb", "4i", 0.4972, 0, 0.3393], ["Se", "4i", 0.0559, 0, 0.7977], ["Se", "4i", 0.3532, 0, 0.6511]]}}, "notes_on_the_results": {"notes": ["Through its 3 Se, Pb shares corners with 2 Pb (Pb–Se–Pb 106°). That count leaves out Cs and Rb.", "No moments survive from a start with parallel spins.", "The band gap is indirect, from a point near k = (1, 0.19, 0) to the zone-boundary point k = (1, 0, −0.5). The least direct gap lies at a point near k = (1, 0, −0.33). Here k is in the reciprocal axes of the conventional cell.", "Spin–orbit coupling narrows the gap in r²SCAN+rVV10 little, if at all. In our tests on such compounds of Pb, Bi or Po, that gap was typically 20 to 30% narrower than HSE06's, which may itself be too wide."], "on_the_method": {"known_error": "On compounds with a large volume per atom in our tests, it missed measured formation enthalpies by 0.06 eV per atom and volumes by 1.7% on average. Its competing phases and elements may have used any of our builds. Put on one zero, their energies agreed within 0.13 meV per atom in nine of ten, but about one magnetic run in fifty ended in another state."}}, "run_times": {"relaxation_and_ground_state": ["The learned potential PET-MAD, first guess at the structure, which DFT may not use (10 atoms): 13 s on 4 vCPUs (AMD EPYC).", "r²SCAN+rVV10 single point, 2 runs (10 atoms, 25 k-points): 7 s and 13 s (spin-polarised) on 4 vCPUs (AMD EPYC).", "r²SCAN+rVV10 relaxation, 2 runs (10 atoms): 6 s (108 k-points, 2 steps) and 18 s (48 k-points, 9 steps) on 16 vCPUs.", "r²SCAN+rVV10 single point with band energies, 2 runs (10 atoms, 25 k-points): 8 s (bands at 25 k-points) and 11 s (bands at 65 k-points) on 16 vCPUs (Intel Xeon).", "r²SCAN+rVV10+SOC single point with band energies (10 atoms, 25 k-points, bands at 13 k-points): 8 s on 16 vCPUs (AMD EPYC).", "Together these used 16 vCPU-minutes."]}}